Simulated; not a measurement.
{"formula": "RhAuBi4", "space_group": "C2/c", "property": "plasma frequency and Fermi velocity", "method": {"name": "r²SCAN+rVV10", "program": "The DFT code and BoltzTraP2 26.3.1", "known_error": "In our tests on 28 metals, its plasma frequencies missed the measured ones by 13% in the median and were mostly too high, most of all in the magnets Fe and FeSn, at 1.7 and 2.6 times the measured."}, "notes": ["BoltzTraP2 interpolated the bands from 3791 irreducible k-points. The sums over the Fermi surface are at 300 K, without spin–orbit coupling. The plasma frequency is Drude's, unscreened. All electrons are taken to have one mean free path λ, which isn't calculated. Correlations that make electrons heavier are left out."], "caution": "The crystal's structure or ground state is in some doubt; see the notes after the results.", "values": {"plasma_frequency_eV": 3.23, "rms_fermi_velocity_1e5_m_per_s": 5.1, "resistivity_times_mean_free_path_1e-16_ohm_m2": 26.1, "lowest_plasma_frequency_eV": 2.88, "highest_plasma_frequency_eV": 3.61, "resistivity_times_mean_free_path_along_best_axis_1e-16_ohm_m2": 22.9, "resistivity_times_mean_free_path_along_worst_axis_1e-16_ohm_m2": 30.2}, "structure": {"cell": {"a": 8.769, "b": 12.968, "c": 6.347, "beta": 119.22}, "sites": [["Rh", "4e", 0, 0.0097, 0.25], ["Au", "4e", 0, 0.373, 0.25], ["Bi", "8f", 0.1316, 0.1696, 0.5995], ["Bi", "8f", 0.2182, 0.4358, 0.814]], "relaxed_in": "r²SCAN+rVV10", "starting_structure": "a calculated one from the Alexandria database"}, "ground_state": {"method": "r²SCAN+rVV10", "program": "dft", "energy_above_hull_meV_per_atom": 79, "magnetic_order": "none"}, "notes_on_the_results": {"notes": ["The plasma frequency is 3.61 eV at 14° from the normal to the bc plane, 3.16 at 14° from c and 2.88 along b, with a root mean square of 3.23. On their own k-mesh, these sums have 0.40 states per eV and atom at the Fermi level.", "The resistivity times λ is 22.9 × 10⁻¹⁶ Ω m² at 11° from a, 26.2 at 11° from the normal to the ab plane and 30.2 along b, with a harmonic mean of 26.1.", "The remaining notes are on the crystal's structure and ground state.", "Another structure of this formula, one from Alexandria in space group P4/mmm, lies 49 meV per atom below the crystal."]}, "run_times": {"this_property": ["r²SCAN+rVV10 single point with band energies, 13 runs (12 atoms, 150 k-points): from 21 s (bands at 320 k-points) to 86 s (bands at 947 k-points) on 16 vCPUs, summing to 12 min.", "BoltzTraP2, band interpolation and Boltzmann transport, 4 runs (12 atoms): from 4 s (7 bands, 74 irreducible k-points) to 10 s (7 bands, 1,436 irreducible k-points) on 4 vCPUs (AMD EPYC), summing to 24 s.", "BoltzTraP2, band interpolation and Boltzmann transport (12 atoms, 7 bands, 3,791 irreducible k-points): 31 s on 32 vCPUs (AMD EPYC).", "Together these used 3.5 vCPU-hours."]}}